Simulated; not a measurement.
{"formula": "TiV2O4", "space_group": "Fd-3m", "property": "Bader charges", "method": {"name": "r²SCAN+U (U = 1.4 eV on Ti and 1 eV on V), with Bader's analysis of the density", "program": "our DFT code", "known_error": "In our tests on over 100 crystals, our DFT code's and VASP's mean charges of an element differed by 0.01 e in the median, and by about 0.3 e at most, in perchlorates, where our DFT code's match a calculation with all the electrons."}, "notes": ["A Bader charge is not an oxidation state: in a salt it's usually smaller, and in an alloy it also counts how the atoms share the space.", "Our own script averages the atoms' charges, and gives any maximum of the density on a bond between two like atoms of a non-metal or metalloid to those atoms.", "The remaining notes are on the crystal's structure and ground state.", "In our tests on oxides, the gap in r²SCAN with a U missed measured ones by 0.5 eV on average, and was about as often too wide as too narrow.", "r²SCAN+U can choose the wrong magnetic order, or give one to a crystal that really has none."], "caution": "The crystal's structure or ground state is in some doubt; see the notes after the results.", "structure": {"origin_choice": 2, "cell": {"a": 8.521}, "sites": [["Ti", "8a", 0.125, 0.125, 0.125], ["V", "16d", 0.5, 0.5, 0.5], ["O", "32e", 0.2502, 0.2502, 0.2502]], "relaxed_in": "r²SCAN+U (U = 1.4 eV on Ti and 1 eV on V)", "starting_structure": "a calculated one from the Open Quantum Materials Database"}, "values": {"mean_charges_e": {"Ti": 2.24, "V": 1.56, "O": -1.34}, "mean_basin_volumes_Å3": {"Ti": 8.4, "V": 9.3, "O": 12.6}}, "ground_state": {"method": "r²SCAN+U", "program": "our DFT code", "energy_above_hull_meV_per_atom": 0, "magnetic_order": "antiferromagnetic"}, "notes_on_the_results": {"notes": ["The remaining notes are on the crystal's structure and ground state.", "In its magnetic order, a distortion strains the crystal by up to 0.4% and shifts atoms by up to 0.03 Å, which is averaged out in the structure that is given."]}, "run_times": {"this_property": ["Our DFT code, r²SCAN+U single point with Bader charges (28 atoms, 108 k-points, spin-polarised): 42 s on 16 vCPUs (AMD EPYC)."]}}